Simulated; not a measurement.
{"step": "MoCl5* → MoCl4* + Cl*", "covered_by": "C2H5*, 4 in the cell, or 3.6 a nm²", "face": "Mo(110)", "about": "Part of a network of reactions for the thermal atomic layer deposition of Mo on itself. The slab was cut from the crystal at rev-vdW-DF2's lattice (a = 3.149 Å), and is 6.7 Å thick, with its lowest 50% of atoms held. In rev-vdW-DF2's tests of this slab with Cl, CO and an adatom, a finer k-mesh than the energies' moved an energy of adsorption by up to 0.03 eV (1.5%), a wider cell (where the site was the same) by 0.02 eV (0.8%), and more held layers by 0.02 eV (0.9%), where the percentages are of those energies' mean size. ", "method": "Plane-wave PAW DFT in our DFT code. rev-vdW-DF2 made the structures and vibrations, from starts that learned potentials proposed, and r²SCAN+rVV10, optB88-vdW and RPBE are single points on those structures. optB88-vdW is close kin to rev-vdW-DF2, so their agreement shows little. RPBE has no dispersion, so it binds large fragments too weakly, to the slab and to each other. A star marks what is adsorbed. Energies are electronic, with no zero-point energy unless they say so. PET-MAD ran with D3 dispersion. The slab is Mo64, with its lowest 32 atoms held, in a cell of 1.12 nm² by 25 Å, with a dipole correction. Its k-mesh is 2×2 shifted for structures and 3×3 for energies, which are extrapolated from a Gaussian smearing of 0.2 eV. Each energy had a search for lower electronic states. rev-vdW-DF2's also tested for a magnet, and the other methods have spin only where it found one. In a bond or a structure the slab's atoms are marked (s) and the layer's (l), and z is from the slab's highest atom under the layer alone. Atoms count as bonded within 1.22 times the sum of their covalent radii plus 0.1 Å, and hollows of different stacking aren't told apart. Wavenumbers are with the slab held still, so by the reduced mass the stretch of a bond to one of its atoms is too low, by up to about half where that atom is much the lighter. The layer is held still too, so the stretch of a heavy atom's bond to one of its light atoms can be several times too low. The layer's copies are spectators, and whatever the equation names is added to them. Every structure has that same count, which stay whole on the slab but are arranged anew, and its energy is taken against the layer alone, as its own search arranged it, which needn't be the lowest way. What is added can squeeze the spectators into the rest of a small cell, which can cost more than on a wide face at this coverage. Only a metal atom that is added, bare or in a complex, may bond to spectators, and not if one of its ligands is their like. Any other bond to one counts as another species, and so as another step. Whether such a layer would form, or last at a process's temperature, isn't tested here. Each reactant and product is at its lowest found, in a cell of its own with the whole layer. But MoCl5* was sought by landing the free molecule, so a lower form may lie behind a barrier. A path may pass through such a form, and the values still count from the given one.", "the_layer_alone_in_rev-vdW-DF2": {"copies_by_their_bonds": {"C to 1 Mo; C to 3 Mo; H to 1 Mo (×3)": 4}}, "search": "The learned potential PET-MAD began 18 scans and 40 guesses with the bonds half made, tried tops in 32 further arrangements of the spectators, and refined the lowest. DFT tried 3 of its lowest paths, and a lower one may exist. Moves between sites, of the spectators too, are taken to be faster than the step.", "known_errors": ["Against 15 barriers of small molecules on Ru, Rh, Ir and NiAl, derived from measurements (three are those of functionals that match molecular beams, one of them RPBE), the mean absolute error was 0.41 eV (46% of the mean size) in rev-vdW-DF2, 0.50 (55%) in r²SCAN+rVV10, 0.35 (39%) in optB88-vdW and 0.16 (18%) in RPBE. On average rev-vdW-DF2 put the 7 from the gas 0.56 eV (77%) too low, the 5 splittings on the surface 0.29 eV (31%) too low and the 3 recombinations 0.28 eV (22%) too high. In rev-vdW-DF2, 29 differences between them of over 0.2 eV (0.87 on average) were 58% off, and 86% had the right sign. So rev-vdW-DF2 missed our pass mark (0.2 eV and 25%, with differences under 50% off and 85% right in sign). RPBE met it. Trends between faces are barely tested. No measured case had a halogen, a precursor or a large ligand, or was on Mo or a silicide.", "In all 26 whole reactions that were checked against tabulated enthalpies (of metal halides, carbonyls and RuO₄), all four methods put the way from the gaseous precursor to the film too far uphill, by a mean 1.6 to 1.9 eV a molecule (47% to 57% of the mean size). Their spread doesn't show this error, and how it's shared among the steps is unknown.", "That check is of clean faces. Among spectators only two values were checked, water's binding among O on Ru and CO's barrier to burning among O on Rh (with 0.44 of a layer, against the measured 0.5), and the mean absolute error was 0.18 eV (20% of the mean size) in rev-vdW-DF2, 0.33 (37%) in r²SCAN+rVV10, 0.18 (21%) in optB88-vdW and 0.27 (30%) in RPBE. These are too few for a pass.", "A lower arrangement may exist. A fragment that is no step's reactant has seldom had such a start.", "Of 161 random states and tops on covered faces, a search twice as long from another seed found one lower by over 0.1 eV for 29 (18%), by 1.12 eV at most, and only a higher one for 25. It found one for 1 of the 2 that had none.", "In 14 random cases with no spin in the narrower cells, VASP's r²SCAN+rVV10 gave the saddles' heights over their two ends within 0.008 eV of this program's on average (1.0% of their mean size), and 0.04 eV at worst."], "outcome": "On the lowest proposed path DFT couldn't converge this step's saddle, so the barrier is only an estimate, which may be too high or too low. The top is no stationary point: DFT relaxed it with its reacting coordinates held where PET-MAD's path was highest, and with springs on any other bond within the adsorbate that was about to part. ", "entrance": "PET-MAD pressed the molecule through the layer onto the slab and lifted it off in several ways, and DFT relaxed only the highest point of the lowest one or two, with the height of its centre held and springs that keep its bonds from stretching far, which can raise it. A point whose layer then moved by over 0.8 Å is passed over, so the easiest way in may be lower. It lay 4.9 Å from the slab, and at -1.11 eV against the free molecule in rev-vdW-DF2. So no clear barrier over the gas was seen, but the potential may hide one further in.", "in_rev-vdW-DF2": {"apart": {"MoCl5*": "Mo to 4 Mo; Cl to 1 Mo (×3); Cl to 2 Mo", "MoCl4*": "Mo to 4 Mo; Cl to 1 Mo (×3); Cl to 2 Mo"}, "at_the_top": {"bonds_to_the_slab_Å": {"Mo1–Mo(s)": [2.57, 2.79, 3.03, 3.09], "Cl2–Mo(s)": [2.44], "Cl3–Mo(s)": [2.49], "Cl4–Mo(s)": [2.46, 2.62, 2.93], "Cl5–Mo(s)": [2.48]}, "own_bonds_Å": {"Mo1–Cl2": 2.46, "Mo1–Cl3": 2.45, "Mo1–Cl5": 2.41, "Mo1–Cl6": 2.4}, "bader_charge_e": -1.87, "bader_charges_e": {"Mo1": 1.0, "Cl2": -0.57, "Cl3": -0.57, "Cl4": -0.59, "Cl5": -0.55, "Cl6": -0.58}, "work_function_eV": {"the_layer_alone": 3.19, "with_it": 4.57}, "wavenumbers_cm-1": "23 68 73 106 111 135 152 159 165 177 196 218 233 245 259 282 288 319", "to_the_nearest_spectators_Å": ["Cl3–H(l) 2.35", "Cl4–H(l) 2.44", "Cl2–H(l) 2.52"], "structure_Å": "Mo1 0.00 0.00 2.13; Cl2 1.95 -1.47 2.42; Cl3 -2.19 1.03 2.49; Cl4 0.83 2.89 1.98; Cl5 -1.17 -2.09 2.38; Cl6 0.45 0.59 4.42; Mo(s) 1.68 -1.35 0.00; Mo(s) 0.82 1.18 0.00; Mo(s) -1.03 -1.45 -0.02; Mo(s) -1.94 1.13 0.01; Mo(s) -0.07 3.78 -0.14; Mo(s) 2.64 3.81 -0.13; H(l) -2.20 3.29 1.85; H(l) 3.03 1.84 1.84; H(l) 4.15 -2.70 2.51"}}, "notes": ["The clean face's top is no saddle.", "Past the top further bonds part, to give MoCl3* + 2 Cl*, so the path doesn't end at the equation's products.", "Where a top lies below the reactants or the products, the barrier is only the rise to the higher of those."], "doubts": ["Some of these results are doubtful; see the notes after them."], "notes_on_the_results": {"doubts": ["On PET-MAD 7 of 56 starts of MoCl5* broke up, so it may split where it reaches the slab, as most of those starts put it in a ready hole in the layer. Its state is only the lowest that stayed whole.", "In rev-vdW-DF2 2 of 4 starts of MoCl5* on the clean face didn't stay as they were. The lowest of those became MoCl* + 4 Cl*, 1.61 eV below the given state, which may be short-lived.", "On PET-MAD 62 of 64 starts of MoCl5* on the clean face broke up, so it may split as it lands. Its state is only the lowest that stayed whole.", "On PET-MAD 7 of 56 starts of MoCl4* broke up, so it may split where it reaches the slab, as most of those starts put it in a ready hole in the layer. Its state is only the lowest that stayed whole.", "In rev-vdW-DF2 4 of 5 starts of MoCl4* on the clean face didn't stay as they were. The lowest of those became MoCl2* + 2 Cl*, 0.98 eV below the given state, which may be short-lived.", "On PET-MAD 63 of 64 starts of MoCl4* on the clean face broke up, so it may split as it lands. Its state is only the lowest that stayed whole."]}, "run_times": ["a search for a fragment's layers with the learned potential PET-MAD (141 atoms): 2,968 s on 16 vCPUs (AMD EPYC).", "anneals by molecular dynamics, and relaxations with a learned potential, and not DFT (92 atoms): 131 s on one shared H100.", "relaxations with a learned potential, and not DFT (92 atoms): 2 s on one shared H100.", "rev-vdW-DF2 relaxation of a slab in our DFT code, 4 runs (92 atoms): 65 to 97 s each on 16 vCPUs (AMD EPYC).", "rev-vdW-DF2 single point on a slab in our DFT code, with a search for lower electronic states, 3 runs (92 to 98 atoms): 41 to 542 s each on 16 vCPUs (AMD EPYC).", "a search for a fragment's poses with the learned potential PET-MAD (70 atoms): 334 s on 16 vCPUs (AMD EPYC).", "a search for a step's saddles with the learned potential PET-MAD, 2 runs (70 to 98 atoms): 656 to 1,219 s each on 16 vCPUs (AMD EPYC).", "a search for a fragment's poses among spectators with the learned potential PET-MAD (98 atoms): 1,342 s on 16 vCPUs (AMD EPYC).", "rev-vdW-DF2 search for a saddle and its ends in our DFT code, with the learned potential PET-MAD choosing the steps (98 atoms): 4,346 s on 16 vCPUs (Intel Xeon).", "r²SCAN+rVV10 single point on a slab in our DFT code, with a search for lower electronic states, 2 runs (92 to 98 atoms): 171 to 392 s each on 16 vCPUs (AMD EPYC, Intel Xeon).", "optB88-vdW single point on a slab in our DFT code, with a search for lower electronic states, 2 runs (92 to 98 atoms): 62 to 120 s each on 16 vCPUs (AMD EPYC, Intel Xeon).", "RPBE single point on a slab in our DFT code, with a search for lower electronic states, 2 runs (92 to 98 atoms): 38 to 63 s each on 16 vCPUs (AMD EPYC).", "rev-vdW-DF2 force constants of an adsorbate by finite differences in our DFT code (98 atoms): 582 s on 16 vCPUs (AMD EPYC)."]}